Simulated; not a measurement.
{"material": "amorphous Hf₀.₆Al₀.₄O₁.₈ on Ge", "family": "amorphous insulators on silicon, germanium and other cubic channels", "design": {"channel": "Ge", "host": "Hf", "guest": "Al", "share": 0.4, "nitrogen": 0}, "what": "one cell of amorphous Hf₀.₆Al₀.₄O₁.₈", "formula": "Al16Hf24O72", "method": "Quenched from the melt with the learned potential PET-MAD, which also gave the vibrations, and relaxed with its cell in r²SCAN (our DFT code). The gap with vibrations is from one snapshot, so its difference from the gap at rest is noisy. A gap is at Γ. It passes over one filled level for every 20 anions, and up to as many empty ones that are spread over fewer than ten atoms. The optical permittivity is from r²SCAN in VASP.", "check_against_measurements": {"summary": "This method failed its check, against internal photoemission from one group on 12 channels and photoemission from seven groups on silicon. Between channels, a change in the insulator's conduction edge over the channel's valence edge was 0.68 eV off (root mean square), where 0.5 was allowed and predicting no change gives 0.70. A change of insulator was 0.69 eV off for electrons, against 0.64, and 0.87 for holes, against 0.92. Without silica, both were about twice as far off as predicting no change. Against internal photoemission, the conduction edges of insulators other than silica lay 0.5 eV too low on silicon, on average, and 0.5 eV too high on germanium. Barriers for holes were 0.7 eV too high on average, and Al₂O₃'s and HfO₂'s on silicon 0.9 to 2.3 eV too high. Nine of the alloy channels weren't compared, SiGe among them. The channel's gap, which the barrier for electrons subtracts, is unchecked, as are the density, the permittivity and the bonds.", "properties": {}}, "caveats": ["By our own rule, a cell is partly crystallised if its cations' strongest Bragg peak is over half a perfect crystal's. Glassy ones have 0.15 to 0.4 of it, and some lie between.", "The hybrid's gaps of these glasses can miss those of real films by about 2 eV either way. Silica's is 9.9 eV against a measured 8.9 (Afanas'ev and Stesmans, 2000)."], "quench_ps": 13.8, "partly_crystallised": false, "density_g_cm3": 6.801, "optical_permittivity_zz": 3.434, "gap_ev": {"r2scan": 4.481, "hse06": 5.601, "dielectric_dependent_pbe0": 6.763, "dielectric_dependent_pbe0_with_vibrations": 6.366}, "cations": {"Al": {"anions_around": 4.5, "median_bond_angstrom": 1.811}, "Hf": {"anions_around": 6.375, "median_bond_angstrom": 2.112}}, "largest_force_left_ev_angstrom": 0.029, "structure_from_learned_potential": {"lattice_angstrom": [[11.352, 0.0, 0.0], [0.0, 11.352, 0.0], [0.0, 0.0, 11.352]], "sites_fractional": [["O", 0.2183, 0.1777, 0.6095], ["O", 0.8894, 0.265, 0.6907], ["O", 0.4247, 0.6225, 0.8361], ["O", 0.7639, 0.8649, 0.9996], ["Hf", 0.9688, 0.4248, 0.6942], ["Hf", 0.7665, 0.3808, 0.2925], ["Al", 0.4238, 0.8182, 0.0874], ["Hf", 0.7494, 0.505, 0.9606], ["O", 0.6506, 0.2658, 0.2433], ["O", 0.3419, 0.4888, 0.5301], ["O", 0.7884, 0.8398, 0.2544], ["Hf", 0.5047, 0.7701, 0.8096], ["O", 0.4137, 0.4052, 0.1955], ["O", 0.5492, 0.1715, 0.7437], ["O", 0.3092, 0.9199, 0.0647], ["Hf", 0.2452, 0.3915, 0.1693], ["Al", 0.77, 0.785, 0.8572], ["O", 0.7863, 0.0749, 0.7101], ["O", 0.2101, 0.72, 0.9206], ["Al", 0.2157, 0.4185, 0.8376], ["O", 0.4318, 0.6204, 0.3066], ["Al", 0.9351, 0.8317, 0.2976], ["O", 0.536, 0.0708, 0.3506], ["Hf", 0.5759, 0.3009, 0.8786], ["O", 0.4899, 0.099, 0.09], ["O", 0.755, 0.3377, 0.8906], ["Hf", 0.2957, 0.6264, 0.4238], ["O", 0.8123, 0.5031, 0.7523], ["O", 0.5698, 0.434, 0.7521], ["O", 0.0707, 0.8049, 0.602], ["O", 0.24, 0.2325, 0.1065], ["O", 0.1526, 0.0509, 0.9783], ["O", 0.0187, 0.6029, 0.6766], ["Al", 0.0067, 0.0737, 0.0193], ["O", 0.6542, 0.9041, 0.8152], ["O", 0.5186, 0.8463, 0.2028], ["O", 0.6497, 0.5039, 0.2878], ["O", 0.4213, 0.2593, 0.5258], ["O", 0.0626, 0.4049, 0.1775], ["Hf", 0.5263, 0.5303, 0.1653], ["Hf", 0.0661, 0.5908, 0.2589], ["Hf", 0.3737, 0.1764, 0.7231], ["O", 0.9625, 0.0263, 0.1553], ["Hf", 0.8418, 0.1555, 0.5444], ["O", 0.9356, 0.755, 0.4324], ["O", 0.2332, 0.5466, 0.7519], ["O", 0.6754, 0.6226, 0.0894], ["O", 0.3235, 0.837, 0.7563], ["Hf", 0.4123, 0.5165, 0.6963], ["O", 0.4092, 0.2422, 0.91], ["Hf", 0.9115, 0.7182, 0.6008], ["Al", 0.948, 0.3221, 0.1117], ["Hf", 0.3277, 0.1202, 0.0158], ["O", 0.1515, 0.7218, 0.366], ["O", 0.0755, 0.3792, 0.5482], ["O", 0.8383, 0.3126, 0.4511], ["O", 0.9896, 0.0404, 0.6274], ["Hf", 0.6836, 0.9454, 0.3514], ["Al", 0.579, 0.1369, 0.2136], ["O", 0.9522, 0.2224, 0.9953], ["Hf", 0.2587, 0.3306, 0.511], ["Hf", 0.2284, 0.9041, 0.9035], ["O", 0.2018, 0.2841, 0.3526], ["Al", 0.098, 0.8438, 0.4534], ["O", 0.3783, 0.8081, 0.4217], ["O", 0.9234, 0.2443, 0.2474], ["O", 0.3197, 0.3503, 0.7332], ["Hf", 0.0251, 0.3408, 0.3759], ["O", 0.6612, 0.671, 0.8232], ["O", 0.6605, 0.1443, 0.5367], ["O", 0.2635, 0.4544, 0.9806], ["Hf", 0.3501, 0.8818, 0.577], ["Al", 0.6262, 0.7531, 0.5514], ["O", 0.868, 0.8253, 0.7406], ["O", 0.0292, 0.9408, 0.3501], ["Al", 0.954, 0.0831, 0.299], ["O", 0.9672, 0.7237, 0.1868], ["O", 0.541, 0.6188, 0.62], ["O", 0.8509, 0.6637, 0.9484], ["Hf", 0.804, 0.734, 0.1068], ["Al", 0.5142, 0.1466, 0.4851], ["Hf", 0.6281, 0.009, 0.6699], ["Al", 0.6741, 0.5607, 0.701], ["Al", 0.113, 0.0843, 0.5443], ["Al", 0.9644, 0.9515, 0.7542], ["O", 0.9319, 0.491, 0.3349], ["O", 0.0679, 0.3827, 0.8242], ["O", 0.7454, 0.6598, 0.5911], ["O", 0.7017, 0.909, 0.5386], ["Al", 0.276, 0.6106, 0.0098], ["O", 0.2788, 0.7061, 0.5876], ["O", 0.6799, 0.1363, 0.9301], ["Hf", 0.8385, 0.1854, 0.847], ["O", 0.5831, 0.4376, 0.0035], ["O", 0.186, 0.4973, 0.3575], ["O", 0.4109, 0.663, 0.074], ["O", 0.018, 0.158, 0.4374], ["Al", 0.4868, 0.7626, 0.3238], ["O", 0.4456, 0.041, 0.5897], ["O", 0.3237, 0.0497, 0.8369], ["O", 0.2021, 0.959, 0.5073], ["O", 0.6824, 0.0254, 0.1759], ["Hf", 0.1662, 0.7086, 0.7302], ["O", 0.822, 0.0519, 0.3848], ["O", 0.1967, 0.5864, 0.1434], ["Hf", 0.632, 0.9887, 0.009], ["O", 0.9306, 0.0322, 0.8853], ["O", 0.6155, 0.7742, 0.4], ["O", 0.5021, 0.8641, 0.9612], ["O", 0.5224, 0.8383, 0.6417], ["O", 0.0871, 0.8712, 0.8082], ["O", 0.8301, 0.4262, 0.1052]]}, "structure_after_r2scan": {"lattice_angstrom": [[11.908, 0.072, 0.12], [0.072, 11.092, 0.052], [0.12, 0.052, 10.848]], "sites_fractional": [["O", 0.2221, 0.1993, 0.6119], ["O", 0.8982, 0.2655, 0.7165], ["O", 0.4216, 0.593, 0.8037], ["O", 0.7368, 0.8476, 0.0071], ["Hf", 0.9675, 0.4323, 0.7197], ["Hf", 0.7729, 0.3814, 0.2927], ["Al", 0.4101, 0.7983, 0.0582], ["Hf", 0.7401, 0.4889, 0.9614], ["O", 0.6764, 0.2565, 0.23], ["O", 0.3393, 0.5168, 0.5191], ["O", 0.8098, 0.8516, 0.254], ["Hf", 0.5057, 0.7443, 0.7793], ["O", 0.4104, 0.392, 0.2004], ["O", 0.5427, 0.1467, 0.7577], ["O", 0.3496, 0.9531, 0.0467], ["Hf", 0.2474, 0.3754, 0.1865], ["Al", 0.7622, 0.7691, 0.8532], ["O", 0.7745, 0.0838, 0.6889], ["O", 0.2697, 0.7512, 0.004], ["Al", 0.2083, 0.447, 0.8512], ["O", 0.4473, 0.6244, 0.3076], ["Al", 0.9604, 0.8587, 0.2553], ["O", 0.4572, 0.1588, 0.3261], ["Hf", 0.5766, 0.2508, 0.9202], ["O", 0.5051, 0.1411, 0.0652], ["O", 0.7412, 0.3075, 0.9056], ["Hf", 0.2886, 0.6416, 0.3865], ["O", 0.812, 0.4885, 0.7763], ["O", 0.5941, 0.4163, 0.7246], ["O", 0.0263, 0.8397, 0.5895], ["O", 0.2254, 0.222, 0.1085], ["O", 0.1489, 0.0277, 0.9868], ["O", 0.9908, 0.6071, 0.6462], ["Al", 0.0084, 0.0576, 0.0161], ["O", 0.6582, 0.8705, 0.7827], ["O", 0.5077, 0.843, 0.1684], ["O", 0.6451, 0.4834, 0.3164], ["O", 0.4305, 0.2918, 0.5621], ["O", 0.0704, 0.4229, 0.1782], ["Hf", 0.5315, 0.5107, 0.1783], ["Hf", 0.0543, 0.611, 0.274], ["Hf", 0.3687, 0.1958, 0.7215], ["O", 0.9629, 0.0061, 0.1619], ["Hf", 0.8791, 0.1639, 0.5602], ["O", 0.9565, 0.732, 0.391], ["O", 0.1919, 0.5922, 0.7962], ["O", 0.6814, 0.6031, 0.1107], ["O", 0.3383, 0.8303, 0.7471], ["Hf", 0.4484, 0.4837, 0.6668], ["O", 0.4022, 0.2594, 0.8971], ["Hf", 0.8855, 0.7381, 0.5616], ["Al", 0.9656, 0.3282, 0.1057], ["Hf", 0.328, 0.1267, 0.0094], ["O", 0.1607, 0.7551, 0.3268], ["O", 0.066, 0.3755, 0.5714], ["O", 0.8502, 0.3163, 0.4588], ["O", 0.006, 0.0587, 0.6508], ["Hf", 0.7125, 0.9547, 0.3686], ["Al", 0.5634, 0.1615, 0.2188], ["O", 0.9531, 0.2093, 0.9971], ["Hf", 0.2363, 0.3708, 0.5317], ["Hf", 0.2393, 0.901, 0.8987], ["O", 0.2019, 0.3121, 0.3626], ["Al", 0.1162, 0.8527, 0.4512], ["O", 0.3792, 0.8149, 0.4054], ["O", 0.9519, 0.2443, 0.2475], ["O", 0.2968, 0.3826, 0.7288], ["Hf", 0.0224, 0.3597, 0.3838], ["O", 0.6585, 0.6444, 0.8283], ["O", 0.6168, 0.0749, 0.4891], ["O", 0.2564, 0.46, 0.0013], ["Hf", 0.3515, 0.8904, 0.5694], ["Al", 0.6362, 0.7418, 0.5363], ["O", 0.873, 0.8103, 0.7466], ["O", 0.0351, 0.9506, 0.358], ["Al", 0.9695, 0.0907, 0.3079], ["O", 0.9766, 0.7298, 0.1529], ["O", 0.5496, 0.6263, 0.6125], ["O", 0.8411, 0.6541, 0.9506], ["Hf", 0.8038, 0.7197, 0.1154], ["Al", 0.4825, 0.1596, 0.4785], ["Hf", 0.6227, 0.0075, 0.6697], ["Al", 0.687, 0.5411, 0.6989], ["Al", 0.1246, 0.0986, 0.5573], ["Al", 0.9774, 0.9265, 0.7474], ["O", 0.9208, 0.4982, 0.3289], ["O", 0.0678, 0.3986, 0.8519], ["O", 0.7493, 0.6297, 0.5759], ["O", 0.749, 0.8618, 0.536], ["Al", 0.2944, 0.6017, 0.0521], ["O", 0.2253, 0.7407, 0.5476], ["O", 0.6837, 0.0911, 0.9376], ["Hf", 0.8325, 0.1623, 0.8588], ["O", 0.5842, 0.4165, 0.0136], ["O", 0.1401, 0.5244, 0.4134], ["O", 0.4367, 0.6343, 0.0718], ["O", 0.0328, 0.1691, 0.4467], ["Al", 0.4929, 0.7738, 0.31], ["O", 0.4146, 0.0577, 0.5871], ["O", 0.3047, 0.0634, 0.8294], ["O", 0.2038, 0.9712, 0.5144], ["O", 0.6393, 0.0188, 0.2116], ["Hf", 0.1248, 0.7072, 0.6929], ["O", 0.8412, 0.0664, 0.4003], ["O", 0.2353, 0.5783, 0.2056], ["Hf", 0.6047, 0.9566, 0.0381], ["O", 0.9319, 0.0083, 0.8854], ["O", 0.6168, 0.7909, 0.3832], ["O", 0.5032, 0.8403, 0.9357], ["O", 0.5263, 0.849, 0.61], ["O", 0.101, 0.8503, 0.8082], ["O", 0.8402, 0.4191, 0.1033]]}, "run_times": ["r²SCAN and HSE06 on the channel's crystal in our DFT code (8 atoms): 44 s on 16 vCPUs (Intel Xeon).", "melt, quench and vibrations of the glass with PET-MAD, 6 runs (112 atoms): 1,629 to 2,533 s each on 4 vCPUs (AMD EPYC).", "r²SCAN relaxation of the glass in our DFT code, 6 runs (112 atoms): 223 to 724 s each on 16 vCPUs (AMD EPYC, Intel Xeon).", "levels of the glass in our DFT code, once with HSE06 and twice with dielectric-dependent PBE0, 6 runs (112 atoms): 414 to 774 s each on 16 vCPUs (AMD EPYC, Intel Xeon).", "melt and quench of the insulator on the channel with PET-MAD, 10 runs (230 atoms): 593 to 1,357 s each on 16 vCPUs (AMD EPYC, Intel Xeon).", "r²SCAN relaxation of the stack in our DFT code, 10 runs (230 atoms): 301 to 715 s each on 16 vCPUs (AMD EPYC, Intel Xeon)."]}